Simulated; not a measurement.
{"film": "amorphous InGaZnO₄ of low density (5.53 g/cm³)", "defect": "none", "method": "Plane-wave PAW DFT in VASP 6.6.1, with the potentials In_d, Ga_d_GW, Zn, O and H, at 450 eV, in a periodic amorphous cell of about 72 metal atoms, made self-consistent at the one k-point (¼, ¼, ¼). Each run begins with a rough one in PBEsol, which in a charged cell gives a BRMIX warning, as it starts from neutral atoms. Every run is a single point at a structure that r²SCAN relaxed in our DFT code, in a cell that a learned potential had quenched. r²SCAN and LAK are meta-GGAs, and HSE06 is a screened hybrid. A quadrupole coupling, as NMR sees it, is C_Q = eQV_zz/h, where V_zz is the largest principal value in size of the electric field gradient at the nucleus, with the atoms at rest and no spin. η is that tensor's asymmetry, from 0 to 1, and near 1 the sign of C_Q means little. Q is 2.85783 for ²H, −25.58 for ¹⁷O, 772 for ¹¹⁵In, 107 for ⁷¹Ga and 122 for ⁶⁷Zn, in mb (Pyykkö, Mol. Phys. 116, 1328, 2018), the last good to 8%. The cores are frozen, so their polarisation is left out. Semicore r²SCAN frees the s and p shells under the metals' d shells, with their _sv_GW potentials at 520 eV. In, Ga and Zn count as bonded to O within 2.65, 2.35 and 2.5 Å, and to H within 2.45, 2.2 and 2.25, and H to O within 1.3.", "film's_making": "The film is modelled by 8 cubic, periodic and stoichiometric cells of 168 atoms, with no surface and no hydrogen of their own. A learned potential cooled each from a melt, at 10 K/ps from 1,900 to 700 K, in a swollen box that it then released, which left it less dense, with wider voids. r²SCAN relaxed the cells to zero pressure, though a cube keeps a shear stress of about 1 GPa, and aged them: it put a vacancy (neutral, and +2) or a proton at each O, or a hydride beside each metal atom, relaxed, undid that and relaxed again, and kept any form that was over 0.04 eV lower with no O–O or metal–metal bond. A wider search can still find lower ones. A sputtered or ALD film isn't made so, and its structure may differ.", "known_errors": "Against PySCF's r²SCAN with all electrons in 11 small molecules, the gradients at In, Ga and Zn were on average 10 to 12% too small with the usual potentials, and 2 to 4% with semicore ones, which free the next s and p shells. With either they were about 4% too small at O, and 3% too large at H. In four cells of amorphous InGaZnO₄, semicore potentials raised In's by 10%, Ga's by 9% and Zn's by 4%. No value here is corrected for that. In five defects' cells with the usual potentials, a cutoff of 600 eV or four k-points moved an element's in r²SCAN by under 1% on average. No larger cell was tried, and no second code has repeated a film.", "lab_check": "Against seven measured couplings of Zn, Ga and O in crystalline oxides and hydroxides, r²SCAN's median miss was 20%, which misses our bar of 15%, LAK's 20% and HSE06's 18%. r²SCAN's were 20 to 26% too small at three Ga, 43% at the one Zn, and up to 17% too large at three O. With semicore potentials, which we tried afterwards, its median miss was 18%. We found none at In or H, or in a film.", "series": "Quadrupole couplings: perfect cells of amorphous InGaZnO₄ of low density (5.53 g/cm³)", "cell": {"name": "cell 2", "atoms": "In24 Ga24 Zn24 O96", "side_Å": 12.94, "film's_density_g/cm³": 5.53}, "¹¹⁵In": {"columns": "the atom (and its neighbours), its shortest and longest bonds in Å, C_Q in MHz in r²SCAN, LAK, HSE06 and semicore r²SCAN, and η in r²SCAN", "rows": ["0 (6 O) 2.10 2.34 -188 -185 -197 -206 0.58", "1 (6 O) 2.15 2.25 -124 -123 -133 137 0.93", "2 (5 O) 2.08 2.14 -209 -207 -220 -221 0.60", "3 (5 O) 2.07 2.28 -98 -96 -102 -108 0.91", "4 (5 O) 2.05 2.30 -208 -205 -221 -219 0.79", "5 (6 O) 2.08 2.28 -156 -155 -165 -175 0.98", "6 (6 O) 2.06 2.60 -167 -166 -175 -175 0.57", "7 (5 O) 2.01 2.35 -373 -371 -392 -393 0.67", "8 (6 O) 2.09 2.47 231 229 243 250 0.81", "9 (5 O) 2.04 2.34 -271 -268 -284 292 0.94", "10 (6 O) 2.07 2.49 -201 -201 -213 -212 0.77", "11 (5 O) 2.04 2.29 373 370 393 409 0.66", "12 (6 O) 2.12 2.28 -124 -122 -130 -146 0.56", "13 (5 O) 2.09 2.42 -205 -203 -220 -228 0.43", "14 (5 O) 2.09 2.24 -211 -207 -224 -236 0.79", "15 (5 O) 2.06 2.23 297 293 314 328 0.67", "16 (5 O) 2.10 2.18 160 156 167 191 0.43", "17 (5 O) 2.10 2.17 218 216 228 241 0.91", "18 (6 O) 2.06 2.46 232 228 244 247 0.94", "19 (6 O) 2.16 2.32 120 118 126 131 0.61", "20 (6 O) 2.11 2.30 -126 -125 -133 -141 0.67", "21 (6 O) 2.09 2.41 52 52 54 63 0.69", "22 (6 O) 2.08 2.45 248 246 261 261 0.79", "23 (5 O) 2.09 2.13 200 197 208 224 0.70"], "mean_size_of_C_Q_MHz": {"all": {"r²SCAN": 200, "LAK": 198, "HSE06": 210, "semicore r²SCAN": 218}, "the 12 with 5 O": {"r²SCAN": 235, "LAK": 233, "HSE06": 248, "semicore r²SCAN": 258}, "the 12 with 6 O": {"r²SCAN": 164, "LAK": 162, "HSE06": 173, "semicore r²SCAN": 179}}}, "⁷¹Ga": {"columns": "the atom (and its neighbours), its shortest and longest bonds in Å, C_Q in MHz in r²SCAN, LAK, HSE06 and semicore r²SCAN, and η in r²SCAN", "rows": ["24 (4 O) 1.81 1.95 18.4 18.4 18.9 20.0 0.52", "25 (5 O) 1.91 2.19 9.6 9.6 9.9 10.5 0.74", "26 (4 O) 1.82 1.86 -12.5 -12.6 -13.1 -13.4 0.98", "27 (4 O) 1.83 1.90 19.9 19.9 20.6 21.7 0.14", "28 (4 O) 1.85 1.92 -14.2 -14.2 -15.0 -15.5 0.82", "29 (4 O) 1.85 1.89 -10.7 -10.7 -11.1 -11.7 0.27", "30 (4 O) 1.83 1.90 -17.9 -18.0 -18.5 -19.4 0.76", "31 (5 O) 1.83 2.11 21.2 21.8 22.1 22.7 0.65", "32 (4 O) 1.82 1.94 17.7 17.7 18.3 19.0 0.56", "33 (4 O) 1.83 1.90 23.1 23.2 23.9 25.3 0.37", "34 (4 O) 1.77 1.92 21.2 21.2 22.2 22.9 0.69", "35 (4 O) 1.82 1.91 -16.6 -16.6 -17.3 -18.5 0.49", "36 (4 O) 1.86 1.88 -15.9 -15.8 -16.3 -17.7 0.30", "37 (4 O) 1.84 1.87 -10.0 -10.1 -10.5 -11.6 0.50", "38 (5 O) 1.91 1.99 15.7 15.7 16.2 17.3 0.46", "39 (4 O) 1.82 1.87 -18.6 -18.5 -19.5 -20.2 0.90", "40 (4 O) 1.83 1.89 -15.9 -15.8 -16.5 -17.4 0.55", "41 (5 O) 1.83 2.19 25.5 25.8 26.5 27.1 0.74", "42 (4 O) 1.80 1.94 -21.4 -21.4 -22.3 -23.2 0.96", "43 (4 O) 1.82 1.87 -12.0 -12.2 -12.7 -13.9 0.66", "44 (5 O) 1.86 2.23 -14.5 -14.5 -15.0 -15.9 0.99", "45 (4 O) 1.83 1.90 14.3 14.2 14.6 14.8 0.51", "46 (4 O) 1.80 1.88 -20.2 -20.1 -21.1 -21.9 0.85", "47 (5 O) 1.83 2.18 20.7 20.9 21.6 21.9 0.58"], "mean_size_of_C_Q_MHz": {"all": {"r²SCAN": 17.0, "LAK": 17.0, "HSE06": 17.7, "semicore r²SCAN": 18.5}, "the 18 with 4 O": {"r²SCAN": 16.7, "LAK": 16.7, "HSE06": 17.4, "semicore r²SCAN": 18.2}, "the 6 with 5 O": {"r²SCAN": 17.9, "LAK": 18.1, "HSE06": 18.6, "semicore r²SCAN": 19.2}}}, "⁶⁷Zn": {"columns": "the atom (and its neighbours), its shortest and longest bonds in Å, C_Q in MHz in r²SCAN, LAK, HSE06 and semicore r²SCAN, and η in r²SCAN", "rows": ["48 (5 O) 1.92 2.33 17.5 18.0 18.1 18.3 0.67", "49 (5 O) 1.95 2.31 -22.7 -23.1 -23.6 -22.7 0.62", "50 (4 O) 1.91 2.09 24.0 24.2 24.4 24.4 0.42", "51 (4 O) 1.92 2.04 17.5 17.8 17.7 17.6 0.73", "52 (4 O) 1.92 2.03 22.5 22.8 22.9 22.7 0.91", "53 (4 O) 1.91 2.03 19.1 19.4 19.3 19.9 0.53", "54 (5 O) 1.94 2.23 16.1 16.2 16.9 16.6 0.85", "55 (3 O) 1.85 1.95 46.2 47.0 47.1 48.6 0.52", "56 (5 O) 1.92 2.23 -27.9 -28.5 -28.9 -28.1 0.87", "57 (4 O) 1.86 2.18 -37.9 -38.0 -40.1 -38.6 0.73", "58 (4 O) 1.96 2.06 -10.7 -10.9 -11.0 -11.8 0.97", "59 (4 O) 1.92 2.03 -16.2 -16.4 -16.8 -15.6 0.17", "60 (4 O) 1.90 2.06 -25.5 -25.6 -26.8 -26.5 0.89", "61 (4 O) 1.88 2.03 -25.4 -25.6 -26.5 -24.8 0.33", "62 (4 O) 1.87 2.31 42.3 42.8 42.5 44.8 0.79", "63 (4 O) 1.88 2.13 29.4 30.1 30.0 29.5 0.03", "64 (3 O) 1.82 2.06 -50.0 -49.4 -53.3 -51.9 0.88", "65 (4 O) 1.92 2.22 -26.2 -26.5 -27.5 -27.1 0.81", "66 (5 O) 1.90 2.48 33.3 34.0 34.1 33.7 0.68", "67 (5 O) 1.92 2.41 -17.8 -18.1 -18.6 -18.5 0.65", "68 (4 O) 1.96 2.10 -21.1 -21.4 -21.9 -21.6 0.88", "69 (5 O) 1.95 2.19 -19.4 -19.7 -20.3 -19.7 0.07", "70 (4 O) 1.88 2.20 28.6 29.1 29.2 29.4 0.73", "71 (4 O) 1.92 1.98 -5.3 -5.4 -5.4 -5.5 0.37"], "mean_size_of_C_Q_MHz": {"all": {"r²SCAN": 25.1, "LAK": 25.4, "HSE06": 26.0, "semicore r²SCAN": 25.8}, "the 15 with 4 O": {"r²SCAN": 23.4, "LAK": 23.7, "HSE06": 24.1, "semicore r²SCAN": 24.0}, "the 7 with 5 O": {"r²SCAN": 22.1, "LAK": 22.5, "HSE06": 22.9, "semicore r²SCAN": 22.5}}}, "¹⁷O": {"columns": "the atom (and its neighbours), its shortest and longest bonds in Å, C_Q in MHz in r²SCAN, LAK, HSE06 and semicore r²SCAN, and η in r²SCAN", "rows": ["72 (In2Zn2) 1.96 2.16 1.81 1.71 1.95 1.81 0.41", "73 (InGa2Zn) 1.88 2.23 2.90 2.81 2.95 2.92 0.66", "74 (InZn3) 1.88 2.12 -1.45 -1.37 -1.58 -1.45 0.68", "75 (In4) 2.16 2.41 -1.76 -1.64 -1.86 -1.76 0.22", "76 (InGa2Zn) 1.90 2.19 3.28 3.09 3.46 3.28 0.33", "77 (InGaZn2) 1.91 2.24 -1.94 -1.83 -2.02 -1.95 0.55", "78 (In2Zn2) 2.04 2.21 0.91 0.80 0.99 0.91 0.58", "79 (In2Ga) 1.88 2.22 -3.71 -3.55 -3.86 -3.72 0.46", "80 (InGa2Zn) 1.83 2.24 -3.13 -2.98 -3.25 -3.13 0.78", "81 (In2Ga) 1.89 2.11 4.72 4.39 4.92 4.72 0.47", "82 (InZn2) 1.82 2.14 4.49 4.25 4.58 4.49 0.39", "83 (In2Zn2) 2.04 2.22 2.84 2.65 -3.04 2.84 0.98", "84 (InGaZn) 1.84 2.17 5.79 5.39 6.00 5.79 0.34", "85 (InGaZn2) 1.86 2.31 3.64 3.41 3.81 3.65 0.72", "86 (Ga2Zn2) 1.87 2.20 2.84 2.64 -2.94 2.85 0.97", "87 (In2Ga) 1.91 2.06 5.40 4.90 5.66 5.41 0.35", "88 (InGaZn2) 1.85 2.28 -3.86 -3.73 -3.98 -3.86 0.18", "89 (In4) 2.09 2.45 -2.95 -2.81 -3.08 -2.92 0.53", "90 (GaZn2) 1.77 1.94 -3.75 -3.45 -3.92 -3.76 1.00", "91 (In2GaZn) 1.92 2.29 -1.98 -1.82 -2.10 -1.99 0.88", "92 (InGaZn2) 1.87 2.48 3.30 3.10 3.43 3.31 0.17", "93 (In2Ga) 1.86 2.13 4.99 4.67 5.20 4.99 0.72", "94 (InGaZn2) 1.85 2.41 3.90 3.65 4.04 3.90 0.72", "95 (In2GaZn) 1.90 2.33 2.77 2.62 2.93 2.78 0.55", "96 (InZn2) 1.88 2.15 1.72 1.60 1.82 1.73 0.44", "97 (In2Ga) 1.83 2.11 5.46 5.00 5.75 5.47 0.55", "98 (GaZn2) 1.83 1.96 3.04 2.69 3.25 3.06 0.43", "99 (Ga2Zn) 1.83 1.92 5.99 5.67 6.15 6.00 0.27", "100 (In2Zn) 1.94 2.07 5.39 4.97 5.64 5.39 0.35", "101 (Ga2Zn) 1.80 2.00 -4.08 -3.87 -4.23 -4.10 0.83", "102 (Ga2Zn) 1.82 1.91 4.93 4.58 5.14 4.94 0.44", "103 (InGaZn) 1.94 2.19 -3.67 -3.44 -3.91 -3.69 0.80", "104 (InGaZn) 1.91 2.13 5.35 5.00 5.56 5.35 0.45", "105 (InGaZn) 1.89 2.16 4.19 3.90 4.38 4.20 0.67", "106 (InGaZn) 1.89 2.10 3.77 3.54 3.93 3.76 0.92", "107 (InGaZn) 1.84 2.07 4.23 3.86 4.47 4.23 0.43", "108 (In2Zn) 1.91 2.08 4.65 4.24 4.94 4.64 0.61", "109 (In2Zn) 1.85 2.10 3.90 3.54 4.17 3.90 0.53", "110 (In2GaZn) 1.89 2.23 2.28 2.16 2.42 2.29 0.93", "111 (InGa2Zn) 1.92 2.28 2.05 1.90 2.11 2.04 0.72", "112 (In2Ga) 1.87 2.10 3.44 3.17 3.66 3.44 0.37", "113 (In2GaZn) 1.84 2.32 3.95 3.67 4.15 3.96 0.22", "114 (InGaZn) 1.82 2.05 4.62 4.22 4.86 4.62 0.43", "115 (InGaZn) 1.85 2.09 4.31 4.08 4.44 4.31 0.65", "116 (In2GaZn) 1.82 2.49 2.96 2.71 3.06 2.96 0.79", "117 (InGaZn2) 1.84 2.23 1.95 1.86 2.05 1.94 0.50", "118 (In3Zn) 1.96 2.28 2.66 2.50 2.72 2.65 0.46", "119 (In3Zn) 1.96 2.30 -1.70 -1.57 -1.77 -1.69 0.28", "120 (GaZn2) 1.91 1.97 -3.36 -3.19 -3.52 -3.37 0.79", "121 (InGaZn) 1.82 2.10 4.94 4.67 5.06 4.95 0.93", "122 (In3Ga) 2.05 2.21 -2.00 -1.88 -2.09 -1.99 0.38", "123 (InGaZn) 1.82 2.26 4.76 4.37 4.99 4.76 0.36", "124 (In2Zn) 1.87 2.13 5.45 5.04 5.70 5.44 0.25", "125 (In2GaZn) 1.92 2.31 4.08 3.90 4.23 4.06 0.76", "126 (In2Ga2) 1.83 2.46 3.57 3.41 3.68 3.58 0.63", "127 (In2Ga2) 1.87 2.60 4.69 4.38 4.92 4.71 0.39", "128 (Ga2Zn2) 1.88 2.23 3.97 3.86 4.07 3.97 0.64", "129 (Ga2Zn) 1.83 1.97 5.59 5.24 5.77 5.61 0.36", "130 (InGaZn2) 1.86 2.20 3.80 3.60 3.96 3.78 0.67", "131 (In2GaZn) 1.92 2.18 -2.43 -2.29 -2.60 -2.42 0.67", "132 (In2Ga) 1.80 2.15 5.95 5.52 6.17 5.96 0.46", "133 (In2Ga) 1.84 2.15 5.19 4.87 5.42 5.20 0.15", "134 (In2GaZn) 1.86 2.30 -0.87 -0.85 -0.88 -0.88 0.80", "135 (In2Zn2) 1.90 2.21 -1.36 -1.21 -1.51 -1.35 0.53", "136 (InGa2) 1.84 2.32 5.81 5.45 6.03 5.83 0.56", "137 (In2Ga) 1.83 2.13 4.36 3.99 4.62 4.37 0.23", "138 (Ga2Zn) 1.86 2.00 4.28 4.09 4.34 4.28 0.61", "139 (GaZn2) 1.82 1.91 5.34 4.97 5.52 5.34 0.33", "140 (InGaZn2) 1.84 2.34 3.61 3.35 3.77 3.62 0.60", "141 (Ga2Zn) 1.85 1.93 5.05 4.75 5.21 5.06 0.33", "142 (In2Zn2) 1.97 2.18 -2.73 2.64 -2.89 -2.70 0.98", "143 (In3Zn) 2.03 2.21 2.55 2.29 2.75 2.54 0.34", "144 (InGaZn2) 1.86 2.33 -3.46 -3.28 -3.64 -3.47 0.66", "145 (In2Ga) 1.84 2.16 4.58 4.12 4.89 4.59 0.93", "146 (InGa2Zn) 1.94 2.23 -3.11 -2.96 -3.27 -3.12 0.82", "147 (Ga2Zn2) 1.90 2.18 -3.33 -3.21 -3.46 -3.35 0.83", "148 (Ga2Zn) 1.87 1.93 4.60 4.23 4.76 4.61 0.35", "149 (InGaZn2) 1.84 2.47 3.58 3.35 3.68 3.57 0.70", "150 (In2Ga) 1.85 2.13 5.02 4.70 5.20 5.02 0.78", "151 (Ga2Zn) 1.85 2.02 5.48 5.10 5.68 5.49 0.94", "152 (In2Ga2) 1.87 2.34 2.91 2.69 3.09 2.91 0.55", "153 (InGa2Zn) 1.90 2.31 2.72 2.58 2.81 2.72 0.89", "154 (GaZn3) 1.89 2.31 3.98 3.80 4.08 3.97 0.39", "155 (In2Zn2) 1.92 2.12 -1.50 -1.40 -1.62 -1.50 0.27", "156 (InGa2) 1.84 2.18 4.79 4.49 4.97 4.81 0.25", "157 (InGaZn) 1.85 2.05 4.60 4.34 4.77 4.59 0.44", "158 (InGaZn) 1.83 2.13 4.85 4.59 5.01 4.84 0.42", "159 (InGaZn) 1.81 2.07 4.89 4.55 5.09 4.89 0.68", "160 (InGa2) 1.85 2.16 4.16 3.80 4.42 4.17 0.65", "161 (In2GaZn) 1.84 2.25 -1.89 -1.76 -2.01 -1.90 0.72", "162 (InGa2) 1.83 2.15 4.13 3.95 4.24 4.14 0.51", "163 (InGa2) 1.86 2.17 3.60 3.36 3.70 3.62 0.24", "164 (Ga2Zn) 1.82 2.07 -5.31 -5.00 -5.56 -5.33 0.49", "165 (In3) 2.04 2.11 5.08 4.70 5.32 5.08 0.75", "166 (In3Ga) 1.87 2.42 2.83 2.63 2.97 2.84 0.59", "167 (In3Zn) 2.02 2.19 -2.25 -2.07 -2.40 -2.25 0.75"], "mean_size_of_C_Q_MHz": {"all": {"r²SCAN": 3.72, "LAK": 3.47, "HSE06": 3.88, "semicore r²SCAN": 3.72}, "the 49 with 3 metals": {"r²SCAN": 4.63, "LAK": 4.31, "HSE06": 4.82, "semicore r²SCAN": 4.63}, "the 47 with 4 metals": {"r²SCAN": 2.77, "LAK": 2.6, "HSE06": 2.9, "semicore r²SCAN": 2.77}}}, "run_times": ["r²SCAN ground state, with core levels and field gradients, in VASP (168 atoms): 1,280 s on 16 vCPUs (Intel Xeon).", "LAK ground state, with core levels and field gradients, in VASP (168 atoms): 743 s on 16 vCPUs (Intel Xeon).", "HSE06 ground state, with core levels and field gradients, in VASP (168 atoms): 2,677 s on 16 vCPUs (Intel Xeon).", "semicore r²SCAN ground state, with core levels and field gradients, in VASP (168 atoms): 3,013 s on 16 vCPUs (Intel Xeon)."]}